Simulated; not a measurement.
{"material": "amorphous Zr₀.₇Mg₀.₃O₁.₇ on InGaAs₂", "family": "amorphous insulators on silicon, germanium and other cubic channels", "design": {"channel": "InGaAs2", "host": "Zr", "guest": "Mg", "share": 0.3, "nitrogen": 0}, "what": "one periodic stack of amorphous Zr₀.₇Mg₀.₃O₁.₇ and InGaAs₂(001), with two interfaces", "formula": "Ga24In24Mg16Zr37As40O102", "method": "A stack is periodic, with two abrupt interfaces on InGaAs₂(001), and has no native oxide, interlayer, hydrogen or fixed charge. Both of the channel's faces end in Ga and In. The insulator has just enough extra anions to take the electrons of the faces' cut bonds. The channel is an unstrained, ordered cell of eight atoms, and not a random alloy. The insulator was melted and quenched between the faces by the learned potential PET-MAD, with every mass set to 25 u, under restraints that keep the channel whole, its back bonds free of anions, the anions apart and the film unpolarised. Then r²SCAN relaxed it for up to about eight steps at one k-point, with the channel's inner planes held, and lined up the two sides by the potentials at their atoms. The insulator's edges are medians over 6 cells of the glass alone, which PET-MAD quenched and r²SCAN relaxed. They are from PBE0 with 1/ε∞ of exact exchange, in one snapshot of PET-MAD's zero-point and 300 K vibrations. The channel's edges are HSE06's at r²SCAN's lattice, with the valence edge raised as spin–orbit coupling raises r²SCAN's. The code is our DFT code, but for the channel's lattice and spin–orbit shift and the glass's ε∞, which are VASP's.", "check_against_measurements": {"summary": "This method failed its check, against internal photoemission from one group on 12 channels and photoemission from seven groups on silicon. Between channels, a change in the insulator's conduction edge over the channel's valence edge was 0.68 eV off (root mean square), where 0.5 was allowed and predicting no change gives 0.70. A change of insulator was 0.69 eV off for electrons, against 0.64, and 0.87 for holes, against 0.92. Without silica, both were about twice as far off as predicting no change. Against internal photoemission, the conduction edges of insulators other than silica lay 0.5 eV too low on silicon, on average, and 0.5 eV too high on germanium. Barriers for holes were 0.7 eV too high on average, and Al₂O₃'s and HfO₂'s on silicon 0.9 to 2.3 eV too high. Nine of the alloy channels weren't compared, SiGe among them. The channel's gap, which the barrier for electrons subtracts, is unchecked, as are the density, the permittivity and the bonds.", "properties": {}}, "caveats": ["The potential feels no long-range field, and it sets where the ions near the interface end up, and so the interface's dipole. Melting eight pairs again in r²SCAN moved their mean barriers by up to 0.7 eV, and the standard errors leave that out.", "A stack has a gap if r²SCAN gives it over 0.3 eV at its one k-point. The others are averaged in, and the mean is unsound if they are the majority.", "By our own rule, a cell is partly crystallised if its cations' strongest Bragg peak is over half a perfect crystal's. Glassy ones have 0.15 to 0.4 of it, and some lie between.", "The hybrid's gaps of these glasses can miss those of real films by about 2 eV either way. Silica's is 9.9 eV against a measured 8.9 (Afanas'ev and Stesmans, 2000)."], "this_stack": {"electron_barrier_ev": 2.333, "hole_barrier_ev": 2.867, "r2scan_gap_at_one_k_point_ev": 1.301}, "mean_of_all_stacks": {"electron_barrier_ev": 2.48, "hole_barrier_ev": 2.719, "percent_with_a_gap": 100.0}, "partly_crystallised": false, "strongest_bragg_peak_of_the_cations": 0.222, "mean_atom_of_the_channel_faces": {"bonds_to_insulator_anions": 2.188, "bonds_to_insulator_cations": 0.312, "bonds_along_the_face": 0.0, "share_with_under_four_bonds": 0.0}, "largest_force_left_ev_angstrom": 0.093, "quench_ps": 14.1, "structure_from_learned_potential": {"lattice_angstrom": [[11.782, 0.0, 0.0], [0.0, 11.782, 0.0], [0.0, 0.0, 32.068]], "sites_fractional": [["Ga", 0.0261, 0.9793, 0.4448], ["In", 0.2005, 0.2118, 0.4751], ["Ga", 0.9987, 0.4992, 0.4554], ["In", 0.3089, 0.7565, 0.468], ["Ga", 0.5086, 0.9933, 0.4584], ["In", 0.7984, 0.2699, 0.4617], ["Ga", 0.5514, 0.4802, 0.4581], ["In", 0.7951, 0.7985, 0.475], ["As", 0.1193, 0.364, 0.4175], ["As", 0.3734, 0.1259, 0.4215], ["As", 0.1436, 0.8497, 0.4081], ["As", 0.4043, 0.6118, 0.4174], ["As", 0.6428, 0.3589, 0.4099], ["As", 0.896, 0.1211, 0.4122], ["As", 0.6334, 0.8705, 0.4171], ["As", 0.8868, 0.643, 0.4168], ["Ga", 0.0042, 0.252, 0.3669], ["In", 0.2542, 0.0043, 0.3675], ["Ga", 0.0032, 0.7508, 0.366], ["In", 0.2534, 0.5012, 0.3704], ["Ga", 0.4947, 0.2448, 0.3697], ["In", 0.7497, 0.0011, 0.3677], ["Ga", 0.507, 0.7479, 0.3699], ["In", 0.7602, 0.5121, 0.3676], ["As", 0.1151, 0.125, 0.3215], ["As", 0.385, 0.375, 0.3215], ["As", 0.1151, 0.625, 0.3215], ["As", 0.385, 0.875, 0.3215], ["As", 0.6151, 0.125, 0.3215], ["As", 0.885, 0.375, 0.3215], ["As", 0.6151, 0.625, 0.3215], ["As", 0.885, 0.875, 0.3215], ["Ga", 0.0, 0.0, 0.2755], ["In", 0.25, 0.25, 0.2755], ["Ga", 0.0, 0.5, 0.2755], ["In", 0.25, 0.75, 0.2755], ["Ga", 0.5, 0.0, 0.2755], ["In", 0.75, 0.25, 0.2755], ["Ga", 0.5, 0.5, 0.2755], ["In", 0.75, 0.75, 0.2755], ["As", 0.1151, 0.375, 0.2296], ["As", 0.385, 0.125, 0.2296], ["As", 0.1151, 0.875, 0.2296], ["As", 0.385, 0.625, 0.2296], ["As", 0.6151, 0.375, 0.2296], ["As", 0.885, 0.125, 0.2296], ["As", 0.6151, 0.875, 0.2296], ["As", 0.885, 0.625, 0.2296], ["Ga", 0.0, 0.25, 0.1837], ["In", 0.25, 0.0, 0.1837], ["Ga", 0.0, 0.75, 0.1837], ["In", 0.25, 0.5, 0.1837], ["Ga", 0.5, 0.25, 0.1837], ["In", 0.75, 0.0, 0.1837], ["Ga", 0.5, 0.75, 0.1837], ["In", 0.75, 0.5, 0.1837], ["As", 0.1151, 0.125, 0.1378], ["As", 0.385, 0.375, 0.1378], ["As", 0.1151, 0.625, 0.1378], ["As", 0.385, 0.875, 0.1378], ["As", 0.6151, 0.125, 0.1378], ["As", 0.885, 0.375, 0.1378], ["As", 0.6151, 0.625, 0.1378], ["As", 0.885, 0.875, 0.1378], ["Ga", 0.9976, 0.0003, 0.0893], ["In", 0.252, 0.249, 0.0925], ["Ga", 0.9932, 0.5031, 0.089], ["In", 0.251, 0.755, 0.089], ["Ga", 0.4961, 0.0024, 0.0925], ["In", 0.7535, 0.2524, 0.0897], ["Ga", 0.4965, 0.5071, 0.0912], ["In", 0.7531, 0.7505, 0.0892], ["As", 0.1194, 0.3761, 0.0475], ["As", 0.3805, 0.1224, 0.0446], ["As", 0.1204, 0.8864, 0.0411], ["As", 0.3909, 0.6377, 0.0392], ["As", 0.6221, 0.3949, 0.0471], ["As", 0.883, 0.1246, 0.0398], ["As", 0.6228, 0.8944, 0.0465], ["As", 0.8787, 0.6298, 0.0368], ["Ga", 0.0121, 0.2512, 0.9997], ["In", 0.2265, 0.0353, 0.9882], ["Ga", 0.0265, 0.7421, 0.9948], ["In", 0.2315, 0.5205, 0.0012], ["Ga", 0.5166, 0.2491, 0.0094], ["In", 0.7212, 0.0323, 0.9908], ["Ga", 0.5228, 0.7739, 0.9969], ["In", 0.7043, 0.5418, 0.989], ["O", 0.6563, 0.684, 0.6518], ["Zr", 0.1368, 0.6633, 0.6402], ["O", 0.3751, 0.6606, 0.5264], ["O", 0.4831, 0.9893, 0.6469], ["Mg", 0.5335, 0.0784, 0.7382], ["Zr", 0.2545, 0.6162, 0.8402], ["Zr", 0.0529, 0.1435, 0.8985], ["O", 0.7885, 0.5153, 0.8269], ["Mg", 0.1098, 0.545, 0.9171], ["O", 0.5944, 0.1036, 0.4851], ["O", 0.3785, 0.8407, 0.5876], ["O", 0.019, 0.8292, 0.9457], ["O", 0.2405, 0.0077, 0.7829], ["O", 0.6224, 0.1768, 0.974], ["O", 0.351, 0.1354, 0.945], ["O", 0.2375, 0.01, 0.5803], ["O", 0.0355, 0.8987, 0.5719], ["O", 0.5659, 0.6469, 0.5746], ["O", 0.8901, 0.1899, 0.707], ["Zr", 0.8238, 0.6942, 0.6648], ["O", 0.1033, 0.6182, 0.9754], ["O", 0.5523, 0.9513, 0.5664], ["Zr", 0.165, 0.527, 0.5493], ["Zr", 0.8349, 0.3526, 0.6782], ["O", 0.8777, 0.3063, 0.6119], ["Zr", 0.2493, 0.1369, 0.8266], ["Zr", 0.7188, 0.9212, 0.5806], ["O", 0.7349, 0.284, 0.5243], ["O", 0.5569, 0.4204, 0.7762], ["Mg", 0.6428, 0.8097, 0.9202], ["O", 0.7416, 0.9513, 0.9333], ["O", 0.7532, 0.0429, 0.6321], ["Zr", 0.3224, 0.3042, 0.9253], ["O", 0.1438, 0.6248, 0.7009], ["O", 0.626, 0.6887, 0.9657], ["O", 0.7373, 0.3827, 0.733], ["O", 0.1103, 0.2127, 0.8019], ["O", 0.5977, 0.5797, 0.4981], ["O", 0.4743, 0.4647, 0.6039], ["Zr", 0.4953, 0.7914, 0.5445], ["O", 0.2446, 0.0411, 0.6662], ["Zr", 0.8793, 0.6592, 0.8484], ["O", 0.507, 0.3764, 0.5051], ["Zr", 0.1623, 0.9921, 0.7261], ["O", 0.3851, 0.033, 0.8567], ["O", 0.9711, 0.6659, 0.6323], ["O", 0.8895, 0.4186, 0.4866], ["O", 0.0229, 0.983, 0.6811], ["O", 0.7423, 0.5012, 0.5727], ["O", 0.4658, 0.3319, 0.9639], ["O", 0.1993, 0.2692, 0.6237], ["Zr", 0.7191, 0.3833, 0.7997], ["O", 0.3095, 0.4372, 0.545], ["O", 0.3955, 0.2283, 0.8117], ["Mg", 0.4599, 0.3922, 0.8282], ["O", 0.9348, 0.549, 0.8953], ["O", 0.2278, 0.4332, 0.9443], ["O", 0.3602, 0.6686, 0.6756], ["Mg", 0.9484, 0.7496, 0.579], ["O", 0.4082, 0.189, 0.6237], ["O", 0.2727, 0.8632, 0.7112], ["O", 0.8684, 0.991, 0.7539], ["O", 0.6675, 0.2849, 0.6659], ["O", 0.1993, 0.6205, 0.7768], ["O", 0.0895, 0.0741, 0.4859], ["Zr", 0.4658, 0.5208, 0.5423], ["Zr", 0.3718, 0.5047, 0.6547], ["O", 0.6174, 0.1977, 0.7722], ["O", 0.14, 0.025, 0.8627], ["Mg", 0.7563, 0.0847, 0.8922], ["O", 0.4077, 0.7588, 0.7749], ["O", 0.1008, 0.1556, 0.9621], ["O", 0.8257, 0.8451, 0.6968], ["Zr", 0.9846, 0.0337, 0.5362], ["Zr", 0.5346, 0.1397, 0.831], ["O", 0.6229, 0.3027, 0.8448], ["O", 0.6788, 0.8072, 0.5298], ["O", 0.2307, 0.5347, 0.6162], ["Zr", 0.0418, 0.5595, 0.7496], ["O", 0.1527, 0.4958, 0.859], ["Zr", 0.6013, 0.2931, 0.9188], ["Mg", 0.1193, 0.9, 0.8183], ["Zr", 0.9042, 0.8039, 0.7558], ["O", 0.5023, 0.8788, 0.9518], ["O", 0.1888, 0.8225, 0.6318], ["O", 0.8574, 0.2558, 0.7893], ["O", 0.065, 0.8751, 0.7605], ["O", 0.185, 0.8174, 0.5043], ["O", 0.9399, 0.215, 0.5401], ["O", 0.9849, 0.293, 0.8792], ["Mg", 0.0953, 0.3555, 0.8388], ["O", 0.8158, 0.0241, 0.5486], ["O", 0.5038, 0.0007, 0.7889], ["Zr", 0.5695, 0.3505, 0.7194], ["Mg", 0.0441, 0.7329, 0.5031], ["O", 0.0101, 0.102, 0.6004], ["O", 0.9772, 0.6615, 0.7946], ["O", 0.9402, 0.905, 0.4869], ["Zr", 0.5873, 0.1352, 0.6497], ["Zr", 0.4162, 0.8765, 0.8202], ["O", 0.1148, 0.6818, 0.5687], ["O", 0.6238, 0.1731, 0.5871], ["Zr", 0.1531, 0.8282, 0.9025], ["O", 0.981, 0.4031, 0.7078], ["O", 0.1747, 0.2495, 0.5388], ["Zr", 0.2932, 0.7087, 0.7343], ["O", 0.1545, 0.1802, 0.7191], ["Mg", 0.8947, 0.8826, 0.9082], ["O", 0.7013, 0.4381, 0.9346], ["Mg", 0.3163, 0.2777, 0.573], ["Zr", 0.5667, 0.2173, 0.5276], ["Zr", 0.0603, 0.2652, 0.5854], ["O", 0.7151, 0.0457, 0.8301], ["O", 0.0502, 0.415, 0.782], ["O", 0.3237, 0.3806, 0.6901], ["O", 0.2682, 0.9308, 0.9342], ["O", 0.9396, 0.3506, 0.9648], ["Zr", 0.8671, 0.3864, 0.9131], ["O", 0.537, 0.4824, 0.6803], ["Zr", 0.0191, 0.2681, 0.7496], ["Mg", 0.2127, 0.8341, 0.5638], ["O", 0.7928, 0.7836, 0.7996], ["Mg", 0.698, 0.8698, 0.8365], ["O", 0.4402, 0.8753, 0.4905], ["O", 0.7892, 0.51, 0.6572], ["O", 0.2113, 0.6759, 0.9018], ["O", 0.4725, 0.1975, 0.7016], ["Mg", 0.3566, 0.851, 0.654], ["O", 0.027, 0.4332, 0.5655], ["O", 0.1003, 0.5705, 0.4922], ["O", 0.8832, 0.6964, 0.5237], ["Zr", 0.1168, 0.9851, 0.6261], ["O", 0.4473, 0.3351, 0.8868], ["O", 0.779, 0.7734, 0.8814], ["O", 0.766, 0.2454, 0.9058], ["O", 0.8096, 0.8017, 0.6077], ["Mg", 0.7174, 0.6408, 0.5388], ["O", 0.3919, 0.5391, 0.8354], ["O", 0.543, 0.8524, 0.8613], ["Zr", 0.6353, 0.5375, 0.6274], ["Zr", 0.2938, 0.215, 0.6736], ["O", 0.212, 0.2407, 0.8785], ["O", 0.6811, 0.0651, 0.7099], ["Zr", 0.7703, 0.1163, 0.7755], ["O", 0.0156, 0.8116, 0.8613], ["O", 0.2582, 0.8165, 0.8417], ["Zr", 0.4298, 0.0053, 0.9183], ["Zr", 0.844, 0.019, 0.6889], ["O", 0.566, 0.1161, 0.8946], ["O", 0.9102, 0.6538, 0.7195], ["Zr", 0.8546, 0.3918, 0.5496], ["Mg", 0.8019, 0.1651, 0.5863], ["O", 0.4108, 0.1604, 0.5435], ["Zr", 0.4055, 0.0319, 0.589], ["O", 0.9209, 0.0462, 0.8942]]}, "structure_after_r2scan": {"lattice_angstrom": [[11.782, 0.0, 0.0], [0.0, 11.782, 0.0], [0.0, 0.0, 32.068]], "sites_fractional": [["Ga", 0.0209, 0.977, 0.4456], ["In", 0.1955, 0.2063, 0.4775], ["Ga", 0.9858, 0.4928, 0.4564], ["In", 0.2952, 0.7549, 0.4677], ["Ga", 0.4977, 0.9915, 0.4577], ["In", 0.7995, 0.2579, 0.4682], ["Ga", 0.5434, 0.4775, 0.4582], ["In", 0.7831, 0.7983, 0.4747], ["As", 0.1128, 0.3596, 0.4193], ["As", 0.3671, 0.1276, 0.4219], ["As", 0.1388, 0.8482, 0.4083], ["As", 0.3985, 0.6098, 0.4178], ["As", 0.6433, 0.351, 0.4135], ["As", 0.8917, 0.1189, 0.4133], ["As", 0.6253, 0.8682, 0.4172], ["As", 0.8808, 0.6412, 0.4172], ["Ga", 0.0014, 0.2499, 0.3675], ["In", 0.2519, 0.0028, 0.3677], ["Ga", 0.9996, 0.7469, 0.3661], ["In", 0.2484, 0.4966, 0.3714], ["Ga", 0.4951, 0.2452, 0.3705], ["In", 0.746, 0.9979, 0.3683], ["Ga", 0.5024, 0.7447, 0.3698], ["In", 0.7543, 0.5056, 0.3689], ["As", 0.1151, 0.125, 0.3215], ["As", 0.385, 0.375, 0.3215], ["As", 0.1151, 0.625, 0.3215], ["As", 0.385, 0.875, 0.3215], ["As", 0.6151, 0.125, 0.3215], ["As", 0.885, 0.375, 0.3215], ["As", 0.6151, 0.625, 0.3215], ["As", 0.885, 0.875, 0.3215], ["Ga", 0.0, 0.0, 0.2755], ["In", 0.25, 0.25, 0.2755], ["Ga", 0.0, 0.5, 0.2755], ["In", 0.25, 0.75, 0.2755], ["Ga", 0.5, 0.0, 0.2755], ["In", 0.75, 0.25, 0.2755], ["Ga", 0.5, 0.5, 0.2755], ["In", 0.75, 0.75, 0.2755], ["As", 0.1151, 0.375, 0.2296], ["As", 0.385, 0.125, 0.2296], ["As", 0.1151, 0.875, 0.2296], ["As", 0.385, 0.625, 0.2296], ["As", 0.6151, 0.375, 0.2296], ["As", 0.885, 0.125, 0.2296], ["As", 0.6151, 0.875, 0.2296], ["As", 0.885, 0.625, 0.2296], ["Ga", 0.0, 0.25, 0.1837], ["In", 0.25, 0.0, 0.1837], ["Ga", 0.0, 0.75, 0.1837], ["In", 0.25, 0.5, 0.1837], ["Ga", 0.5, 0.25, 0.1837], ["In", 0.75, 0.0, 0.1837], ["Ga", 0.5, 0.75, 0.1837], ["In", 0.75, 0.5, 0.1837], ["As", 0.1151, 0.125, 0.1378], ["As", 0.385, 0.375, 0.1378], ["As", 0.1151, 0.625, 0.1378], ["As", 0.385, 0.875, 0.1378], ["As", 0.6151, 0.125, 0.1378], ["As", 0.885, 0.375, 0.1378], ["As", 0.6151, 0.625, 0.1378], ["As", 0.885, 0.875, 0.1378], ["Ga", 0.9947, 0.0015, 0.0891], ["In", 0.2497, 0.2503, 0.0923], ["Ga", 0.9897, 0.5042, 0.0889], ["In", 0.2472, 0.7575, 0.0889], ["Ga", 0.4934, 0.0039, 0.0926], ["In", 0.7509, 0.2535, 0.0896], ["Ga", 0.4938, 0.5077, 0.0913], ["In", 0.7505, 0.7519, 0.0892], ["As", 0.112, 0.3742, 0.0475], ["As", 0.3715, 0.1164, 0.0448], ["As", 0.1124, 0.8848, 0.0409], ["As", 0.3837, 0.6353, 0.0396], ["As", 0.6135, 0.3905, 0.047], ["As", 0.8752, 0.1219, 0.0398], ["As", 0.6165, 0.8928, 0.0468], ["As", 0.869, 0.6248, 0.037], ["Ga", 0.0004, 0.2518, 0.9997], ["In", 0.2139, 0.0336, 0.9877], ["Ga", 0.0138, 0.7391, 0.9959], ["In", 0.2224, 0.5195, 0.0012], ["Ga", 0.5035, 0.2455, 0.0099], ["In", 0.7091, 0.0315, 0.9907], ["Ga", 0.5115, 0.7722, 0.9983], ["In", 0.6902, 0.5377, 0.9897], ["O", 0.6394, 0.6861, 0.6531], ["Zr", 0.1231, 0.6588, 0.6408], ["O", 0.3625, 0.6604, 0.5257], ["O", 0.4604, 0.9857, 0.6469], ["Mg", 0.5135, 0.0713, 0.7387], ["Zr", 0.2307, 0.6123, 0.8412], ["Zr", 0.0347, 0.1399, 0.8993], ["O", 0.7619, 0.5091, 0.8265], ["Mg", 0.0904, 0.5408, 0.9187], ["O", 0.5835, 0.0986, 0.4864], ["O", 0.3616, 0.8398, 0.5861], ["O", 0.0019, 0.8251, 0.9469], ["O", 0.2198, 0.0019, 0.7837], ["O", 0.6097, 0.1753, 0.9746], ["O", 0.3344, 0.1291, 0.9456], ["O", 0.2221, 0.0098, 0.5823], ["O", 0.0205, 0.8953, 0.5731], ["O", 0.5501, 0.6473, 0.5749], ["O", 0.8679, 0.1865, 0.7072], ["Zr", 0.808, 0.6924, 0.6649], ["O", 0.09, 0.6141, 0.9772], ["O", 0.5389, 0.9455, 0.5679], ["Zr", 0.149, 0.522, 0.5499], ["Zr", 0.8078, 0.3502, 0.6795], ["O", 0.8555, 0.3014, 0.6104], ["Zr", 0.2279, 0.1317, 0.8271], ["Zr", 0.7052, 0.9169, 0.5802], ["O", 0.7223, 0.2762, 0.5299], ["O", 0.5278, 0.4121, 0.775], ["Mg", 0.6266, 0.8057, 0.9215], ["O", 0.7246, 0.9474, 0.9337], ["O", 0.7334, 0.04, 0.6319], ["Zr", 0.3044, 0.2985, 0.9259], ["O", 0.1251, 0.6158, 0.7016], ["O", 0.615, 0.6867, 0.9677], ["O", 0.7078, 0.3793, 0.732], ["O", 0.0851, 0.2052, 0.8032], ["O", 0.5856, 0.5782, 0.4987], ["O", 0.4574, 0.4649, 0.6037], ["Zr", 0.4808, 0.7906, 0.5435], ["O", 0.2253, 0.037, 0.6685], ["Zr", 0.8527, 0.6501, 0.8479], ["O", 0.4962, 0.375, 0.5056], ["Zr", 0.1419, 0.9879, 0.7267], ["O", 0.3644, 0.0287, 0.8569], ["O", 0.9574, 0.6659, 0.6338], ["O", 0.8758, 0.4156, 0.489], ["O", 0.0036, 0.9811, 0.6812], ["O", 0.7289, 0.5062, 0.5738], ["O", 0.4479, 0.3258, 0.9648], ["O", 0.1794, 0.2707, 0.6261], ["Zr", 0.6916, 0.3775, 0.7979], ["O", 0.296, 0.4367, 0.5451], ["O", 0.3733, 0.223, 0.8124], ["Mg", 0.4356, 0.387, 0.8283], ["O", 0.9106, 0.5447, 0.8956], ["O", 0.2116, 0.4288, 0.9453], ["O", 0.3376, 0.6631, 0.6757], ["Mg", 0.9357, 0.7453, 0.5791], ["O", 0.386, 0.1852, 0.6235], ["O", 0.2517, 0.8579, 0.7125], ["O", 0.8493, 0.9875, 0.7542], ["O", 0.6397, 0.2808, 0.6662], ["O", 0.1764, 0.6201, 0.7779], ["O", 0.0848, 0.0681, 0.4877], ["Zr", 0.451, 0.5207, 0.5418], ["Zr", 0.3557, 0.5004, 0.6547], ["O", 0.5953, 0.1913, 0.7731], ["O", 0.1219, 0.0203, 0.8642], ["Mg", 0.7378, 0.0804, 0.8921], ["O", 0.3875, 0.7528, 0.7758], ["O", 0.0865, 0.1541, 0.9623], ["O", 0.8085, 0.8432, 0.6968], ["Zr", 0.9705, 0.0312, 0.536], ["Zr", 0.5134, 0.1351, 0.8314], ["O", 0.601, 0.298, 0.8446], ["O", 0.6644, 0.8065, 0.5289], ["O", 0.2132, 0.5262, 0.6177], ["Zr", 0.0209, 0.5561, 0.75], ["O", 0.1289, 0.4924, 0.8601], ["Zr", 0.5829, 0.2893, 0.9191], ["Mg", 0.0985, 0.8952, 0.8188], ["Zr", 0.8823, 0.8016, 0.7564], ["O", 0.487, 0.8755, 0.9534], ["O", 0.1737, 0.8197, 0.6327], ["O", 0.8326, 0.2535, 0.789], ["O", 0.044, 0.8701, 0.761], ["O", 0.1698, 0.8099, 0.5051], ["O", 0.9315, 0.2087, 0.5372], ["O", 0.9659, 0.2885, 0.8804], ["Mg", 0.0752, 0.3508, 0.8394], ["O", 0.8012, 0.0216, 0.5484], ["O", 0.4842, 0.9942, 0.7894], ["Zr", 0.5346, 0.3479, 0.7172], ["Mg", 0.0276, 0.7295, 0.5003], ["O", 0.9961, 0.099, 0.6], ["O", 0.9536, 0.6554, 0.7958], ["O", 0.9295, 0.9031, 0.4866], ["Zr", 0.5677, 0.1282, 0.6499], ["Zr", 0.3944, 0.8718, 0.8206], ["O", 0.1023, 0.6759, 0.5709], ["O", 0.5974, 0.1655, 0.5872], ["Zr", 0.1334, 0.8259, 0.903], ["O", 0.9527, 0.4001, 0.7097], ["O", 0.162, 0.2503, 0.5404], ["Zr", 0.2734, 0.7034, 0.735], ["O", 0.1346, 0.1785, 0.7202], ["Mg", 0.877, 0.8773, 0.9079], ["O", 0.6826, 0.4333, 0.9357], ["Mg", 0.3017, 0.2764, 0.5745], ["Zr", 0.5495, 0.215, 0.5269], ["Zr", 0.0444, 0.2607, 0.5853], ["O", 0.6953, 0.0407, 0.8303], ["O", 0.0361, 0.4099, 0.7818], ["O", 0.3284, 0.3722, 0.6928], ["O", 0.2523, 0.9249, 0.9349], ["O", 0.9235, 0.3498, 0.9654], ["Zr", 0.8476, 0.3819, 0.9136], ["O", 0.5212, 0.487, 0.68], ["Zr", 0.9976, 0.2644, 0.7504], ["Mg", 0.1965, 0.8287, 0.5642], ["O", 0.7692, 0.7793, 0.7995], ["Mg", 0.6752, 0.8655, 0.8366], ["O", 0.4263, 0.8755, 0.49], ["O", 0.7701, 0.5079, 0.6572], ["O", 0.1899, 0.6727, 0.9027], ["O", 0.4504, 0.1856, 0.7018], ["Mg", 0.3377, 0.8528, 0.6541], ["O", 0.0106, 0.4305, 0.5675], ["O", 0.0846, 0.5658, 0.4936], ["O", 0.8697, 0.6954, 0.5237], ["Zr", 0.0989, 0.9808, 0.6264], ["O", 0.4279, 0.3303, 0.8873], ["O", 0.7577, 0.7685, 0.8815], ["O", 0.7463, 0.2409, 0.906], ["O", 0.7941, 0.7959, 0.607], ["Mg", 0.7036, 0.6417, 0.5385], ["O", 0.3679, 0.5343, 0.8366], ["O", 0.5198, 0.8513, 0.8628], ["Zr", 0.6165, 0.5419, 0.6275], ["Zr", 0.2745, 0.209, 0.6743], ["O", 0.1927, 0.2372, 0.8787], ["O", 0.662, 0.0588, 0.7107], ["Zr", 0.7486, 0.1113, 0.7752], ["O", 0.9964, 0.8114, 0.8622], ["O", 0.2375, 0.8117, 0.8423], ["Zr", 0.413, 0.9977, 0.9181], ["Zr", 0.8251, 0.0164, 0.6885], ["O", 0.5467, 0.1116, 0.8949], ["O", 0.8906, 0.6521, 0.7202], ["Zr", 0.8385, 0.395, 0.5526], ["Mg", 0.7745, 0.1656, 0.583], ["O", 0.3927, 0.1594, 0.5422], ["Zr", 0.3903, 0.0296, 0.5877], ["O", 0.9028, 0.043, 0.8961]]}, "definitions": "The barrier for holes is the channel's valence edge less the insulator's, and that for electrons is the insulator's conduction edge less the channel's. By our own rule, the glass's valence edge passes over one filled level for every 20 anions, which in oxides usually puts it 0.2 to 0.7 eV under the highest, and with nitrogen can put it further. Its conduction edge passes over up to as many empty levels that are spread over fewer than ten atoms.", "run_times": ["r²SCAN and HSE06 on the channel's crystal in our DFT code (8 atoms): 279 s on 16 vCPUs (AMD EPYC).", "melt, quench and vibrations of the glass with PET-MAD, 6 runs (108 atoms): 1,157 to 1,258 s each on 4 vCPUs (Intel Xeon).", "r²SCAN relaxation of the glass in our DFT code, 6 runs (108 atoms): 94 to 515 s each on 16 vCPUs (AMD EPYC, Intel Xeon).", "levels of the glass in our DFT code, once with HSE06 and twice with dielectric-dependent PBE0, 6 runs (108 atoms): 250 to 481 s each on 16 vCPUs (AMD EPYC).", "melt and quench of the insulator on the channel with PET-MAD, 10 runs (243 atoms): 586 to 1,120 s each on 16 vCPUs (Intel Xeon).", "r²SCAN relaxation of the stack in our DFT code, 10 runs (243 atoms): 229 to 443 s each on 16 vCPUs (AMD EPYC, Intel Xeon)."]}